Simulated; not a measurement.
{"formula": "Ba2SrWN4", "space_group": "Pmn2_1", "property": "Bader charges", "method": {"name": "r²SCAN, with Bader's analysis of the density", "program": "our DFT code", "known_error": "In our tests on over 100 crystals, our DFT code's and VASP's mean charges of an element differed by 0.01 e in the median, and by about 0.3 e at most, in perchlorates, where our DFT code's match a calculation with all the electrons."}, "notes": ["Sites are numbered by element in the order of the structure's list, and are given only where an element's atoms differ by 0.05 e or more.", "A Bader charge is not an oxidation state: in a salt it's usually smaller, and in an alloy it also counts how the atoms share the space.", "Our own script averages the atoms' charges, and gives any maximum of the density on a bond between two like atoms of a non-metal or metalloid to those atoms.", "The values leave out spin–orbit coupling.", "The remaining notes are on the crystal's structure and ground state.", "The gap in r²SCAN is typically 20 to 30% too narrow, by our tests."], "values": {"mean_charges_e": {"Ba": 1.4, "Sr": 1.5, "W": 2.36, "N": -1.66}, "charges_of_unlike_sites_e": {"N1": -1.67, "N2": -1.61, "N3": -1.68}, "mean_basin_volumes_Å3": {"Ba": 28.2, "Sr": 20.4, "W": 13.5, "N": 20.3}}, "structure": {"cell": {"a": 7.899, "b": 7.256, "c": 5.98}, "sites": [["Ba", "4b", 0.2419, 0.1763, 0], ["Sr", "2a", 0, 0.3653, 0.495], ["W", "2a", 0, 0.6736, 0.9717], ["N", "2a", 0, 0.4277, 0.074], ["N", "2a", 0, 0.6678, 0.6606], ["N", "4b", 0.2015, 0.7997, 0.0483]], "relaxed_in": "r²SCAN", "starting_structure": "a calculated one from the Alexandria database"}, "ground_state": {"method": "r²SCAN", "program": "our DFT code", "energy_above_hull_meV_per_atom": 112, "magnetic_order": "none"}, "run_times": {"this_property": ["Our DFT code, r²SCAN single point with Bader charges (16 atoms, 120 k-points): 27 s on 4 vCPUs (AMD EPYC)."]}}